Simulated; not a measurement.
{"series": "On HfF₄(100), AlCl(CH₃)₂ hands one CH₃ after another to one Hf atom", "what_changes": "the number that the atom has already", "about": "These values are gathered from the members' own records, and the series may have further members that aren't given here. A pair of members is compared in the methods that have both. The methods disagree on it if two put it in opposite orders, each by more than any stated margin, and it's otherwise too close to tell if one is within that margin. Signs are counted likewise. A percentage is null where the mean size is within the margin. Agreement between methods doesn't show that they're right.", "quantities": [{"quantity": "the barrier from the lowest earlier minimum on the surface to the saddle, in eV", "methods_and_checks": ["A model of a step in thermal atomic layer etching. Materials and reagents are varied systematically, so this pair needn't be a known or workable etch. A star marks what is bound to the surface. Each gas is the one written molecule, though some would condense or form dimers, as those of Al and Ga do strongly. Plane-wave PAW DFT on slabs in the DFT code, with no zero-point terms. A learned potential proposed the structures, r²SCAN+rVV10 converged them, and any other method is a single point on those. This sort missed our check against the temperatures at which chlorosilanes begin to exchange Cl for F on fluoride powders, which tests only an order. Over 14 cases, the path's highest point over the free reagent in r²SCAN+rVV10 put 16 of 22 like pairs (73%) in the measured order, where the mark was 75% and chance gives 50%. No other reagent or sort of surface was tested. Si(CH₃)₄, which doesn't react, lay above SiCl₄ on 5 of the 5 fluorides that have both values, where the mark was 5 of 6. No single step's measured barrier was found. RPBE has no dispersion term, so can put a state that dispersion binds, as it does a large adsorbed molecule, far too high. The methods' agreement is therefore also counted without it. A search with twice the effort and another seed led DFT to a highest saddle or a product over 0.1 eV lower in 8 of 28 repeated cases (by up to 1.19 eV), and to another sort of outcome in 3. On bare oxides alone, it found a lower one in 4 of 7. "], "members": [{"member": "0", "note": "F* + AlCl(CH₃)₂ → CH₃* + AlFCl(CH₃). Al goes to a terminal F of the same Hf atom. The Al–F bond is already made at the path's start, and its forming may have a barrier. In r²SCAN+rVV10 this path's own products lie 1.3 eV above the saddle. No path was converged up to one of its minima, so a higher saddle may lie there. Its own record lists a doubt. It counts from the gas bound at another site.", "r²SCAN+rVV10": 0.84, "HSE06-D3(BJ)": 0.84, "rev-vdW-DF2": 0.8, "RPBE": 0.69, "ωB97M-V": 0.8}, {"member": "1", "note": "F* + AlCl(CH₃)₂ → CH₃* + AlFCl(CH₃). Al goes to a bridging F of the same Hf atom. No path was found."}, {"member": "2", "note": "F* + AlCl(CH₃)₂ → CH₃* + AlFCl(CH₃). Al goes to a bridging F of the same Hf atom. In r²SCAN+rVV10 this path's own products lie 1.2 eV above the saddle. Other bonds have also changed by the path's end. The forms with several ligands are from one search alone. Its own record lists a doubt. It counts from the gas bound at another site.", "HSE06-D3(BJ)": 2.17, "RPBE": 2.4, "ωB97M-V": 2.13}]}, {"quantity": "the saddle's energy from the gas, in eV", "methods_and_checks": ["A model of a step in thermal atomic layer etching. Materials and reagents are varied systematically, so this pair needn't be a known or workable etch. A star marks what is bound to the surface. Each gas is the one written molecule, though some would condense or form dimers, as those of Al and Ga do strongly. Plane-wave PAW DFT on slabs in the DFT code, with no zero-point terms. A learned potential proposed the structures, r²SCAN+rVV10 converged them, and any other method is a single point on those. This sort missed our check against the temperatures at which chlorosilanes begin to exchange Cl for F on fluoride powders, which tests only an order. Over 14 cases, the path's highest point over the free reagent in r²SCAN+rVV10 put 16 of 22 like pairs (73%) in the measured order, where the mark was 75% and chance gives 50%. No other reagent or sort of surface was tested. Si(CH₃)₄, which doesn't react, lay above SiCl₄ on 5 of the 5 fluorides that have both values, where the mark was 5 of 6. No single step's measured barrier was found. RPBE has no dispersion term, so can put a state that dispersion binds, as it does a large adsorbed molecule, far too high. The methods' agreement is therefore also counted without it. A search with twice the effort and another seed led DFT to a highest saddle or a product over 0.1 eV lower in 8 of 28 repeated cases (by up to 1.19 eV), and to another sort of outcome in 3. On bare oxides alone, it found a lower one in 4 of 7. "], "members": [{"member": "0", "note": "F* + AlCl(CH₃)₂ → CH₃* + AlFCl(CH₃). Al goes to a terminal F of the same Hf atom. The Al–F bond is already made at the path's start, and its forming may have a barrier. In r²SCAN+rVV10 this path's own products lie 1.3 eV above the saddle. No path was converged up to one of its minima, so a higher saddle may lie there. Its own record lists a doubt.", "r²SCAN+rVV10": -1.01, "HSE06-D3(BJ)": -0.9, "rev-vdW-DF2": -0.66, "RPBE": 0.39, "ωB97M-V": -1.02}, {"member": "1", "note": "F* + AlCl(CH₃)₂ → CH₃* + AlFCl(CH₃). Al goes to a bridging F of the same Hf atom. No path was found."}, {"member": "2", "note": "F* + AlCl(CH₃)₂ → CH₃* + AlFCl(CH₃). Al goes to a bridging F of the same Hf atom. In r²SCAN+rVV10 this path's own products lie 1.2 eV above the saddle. Other bonds have also changed by the path's end. The forms with several ligands are from one search alone. Its own record lists a doubt.", "r²SCAN+rVV10": 0.48, "HSE06-D3(BJ)": 0.66, "rev-vdW-DF2": 0.82, "RPBE": 2.25, "ωB97M-V": 0.53}], "agreement": {"margin": 0.03, "all methods but RPBE": {"on_each_member's_sign": {"agree": 2, "disagree": 0}, "on_each_pair's_order": {"agree": 1, "disagree": 0}}, "all methods": {"on_each_member's_sign": {"agree": 1, "disagree": 1}, "on_each_pair's_order": {"agree": 1, "disagree": 0}}, "HSE06-D3(BJ) against r²SCAN+rVV10": {"on_each_member's_sign": {"agree": 2, "disagree": 0}, "on_each_pair's_order": {"agree": 1, "disagree": 0}, "mean_difference": 0.145, "mean_absolute_difference_as_percent_of_the_mean_size": 19.5, "mean_absolute_difference_in_changes_between_members_as_percent_of_their_mean_size": 4.7}, "rev-vdW-DF2 against r²SCAN+rVV10": {"on_each_member's_sign": {"agree": 2, "disagree": 0}, "on_each_pair's_order": {"agree": 1, "disagree": 0}, "mean_difference": 0.345, "mean_absolute_difference_as_percent_of_the_mean_size": 46.3, "mean_absolute_difference_in_changes_between_members_as_percent_of_their_mean_size": 0.7}, "ωB97M-V against r²SCAN+rVV10": {"on_each_member's_sign": {"agree": 2, "disagree": 0}, "on_each_pair's_order": {"agree": 1, "disagree": 0}, "mean_difference": 0.02, "mean_absolute_difference_as_percent_of_the_mean_size": 4.0, "mean_absolute_difference_in_changes_between_members_as_percent_of_their_mean_size": 4.0}, "RPBE against r²SCAN+rVV10": {"on_each_member's_sign": {"agree": 1, "disagree": 1}, "on_each_pair's_order": {"agree": 1, "disagree": 0}, "mean_difference": 1.58, "mean_absolute_difference_as_percent_of_the_mean_size": 212.8, "mean_absolute_difference_in_changes_between_members_as_percent_of_their_mean_size": 24.8}}}, {"quantity": "the adsorption energy, in eV", "methods_and_checks": ["A model of a step in thermal atomic layer etching. Materials and reagents are varied systematically, so this pair needn't be a known or workable etch. A star marks what is bound to the surface. Each gas is the one written molecule, though some would condense or form dimers, as those of Al and Ga do strongly. Plane-wave PAW DFT on slabs in the DFT code, with no zero-point terms. A learned potential proposed the structures, r²SCAN+rVV10 converged them, and any other method is a single point on those. This sort missed our check against the temperatures at which chlorosilanes begin to exchange Cl for F on fluoride powders, which tests only an order. Over 14 cases, the path's highest point over the free reagent in r²SCAN+rVV10 put 16 of 22 like pairs (73%) in the measured order, where the mark was 75% and chance gives 50%. No other reagent or sort of surface was tested. Si(CH₃)₄, which doesn't react, lay above SiCl₄ on 5 of the 5 fluorides that have both values, where the mark was 5 of 6. No single step's measured barrier was found. RPBE has no dispersion term, so can put a state that dispersion binds, as it does a large adsorbed molecule, far too high. The methods' agreement is therefore also counted without it. A search with twice the effort and another seed led DFT to a highest saddle or a product over 0.1 eV lower in 8 of 28 repeated cases (by up to 1.19 eV), and to another sort of outcome in 3. On bare oxides alone, it found a lower one in 4 of 7. "], "members": [{"member": "0", "note": "F* + AlCl(CH₃)₂ → CH₃* + AlFCl(CH₃). The gas is bound as an adduct, by its Al to the surface's F. Its own record lists a doubt.", "r²SCAN+rVV10": -1.85, "HSE06-D3(BJ)": -1.74, "rev-vdW-DF2": -1.45, "RPBE": -0.3, "ωB97M-V": -1.82}, {"member": "1", "note": "F* + AlCl(CH₃)₂ → CH₃* + AlFCl(CH₃). The gas is bound as an adduct, by its Al to the surface's F. Its own record lists a doubt.", "r²SCAN+rVV10": -1.83, "HSE06-D3(BJ)": -1.72, "rev-vdW-DF2": -1.43, "RPBE": -0.25, "ωB97M-V": -1.79}, {"member": "2", "note": "F* + AlCl(CH₃)₂ → CH₃* + AlFCl(CH₃). The gas is bound as an adduct, by its Al to the surface's F. The forms with several ligands are from one search alone. Its own record lists a doubt.", "HSE06-D3(BJ)": -1.51, "rev-vdW-DF2": -1.27, "RPBE": -0.15}]}, {"quantity": "the reaction energy, in eV", "methods_and_checks": ["A model of a step in thermal atomic layer etching. Materials and reagents are varied systematically, so this pair needn't be a known or workable etch. A star marks what is bound to the surface. Each gas is the one written molecule, though some would condense or form dimers, as those of Al and Ga do strongly. Plane-wave PAW DFT on slabs in the DFT code, with no zero-point terms. A learned potential proposed the structures, r²SCAN+rVV10 converged them, and any other method is a single point on those. This sort missed our check against the temperatures at which chlorosilanes begin to exchange Cl for F on fluoride powders, which tests only an order. Over 14 cases, the path's highest point over the free reagent in r²SCAN+rVV10 put 16 of 22 like pairs (73%) in the measured order, where the mark was 75% and chance gives 50%. No other reagent or sort of surface was tested. Si(CH₃)₄, which doesn't react, lay above SiCl₄ on 5 of the 5 fluorides that have both values, where the mark was 5 of 6. No single step's measured barrier was found. RPBE has no dispersion term, so can put a state that dispersion binds, as it does a large adsorbed molecule, far too high. The methods' agreement is therefore also counted without it. A search with twice the effort and another seed led DFT to a highest saddle or a product over 0.1 eV lower in 8 of 28 repeated cases (by up to 1.19 eV), and to another sort of outcome in 3. On bare oxides alone, it found a lower one in 4 of 7. "], "members": [{"member": "0", "note": "F* + AlCl(CH₃)₂ → CH₃* + AlFCl(CH₃). Its own record lists a doubt.", "r²SCAN+rVV10": 0.34, "HSE06-D3(BJ)": 0.31, "rev-vdW-DF2": 0.37, "RPBE": 0.49, "ωB97M-V": 0.31}, {"member": "1", "note": "F* + AlCl(CH₃)₂ → CH₃* + AlFCl(CH₃). The forms with several ligands are from one search alone. The surface after is in the lowest form that was found with the ligand on that atom, and not the path's own. With 2 CH₃, a form with a ligand on a neighbouring atom may lie lower. Its own record lists a doubt.", "r²SCAN+rVV10": 0.61, "rev-vdW-DF2": 0.61, "RPBE": 0.8, "HSE06-D3(BJ)": 0.61, "ωB97M-V": 0.57}, {"member": "2", "note": "F* + AlCl(CH₃)₂ → CH₃* + AlFCl(CH₃). The forms with several ligands are from one search alone. The surface after is in the lowest form that was found with the ligand on that atom, and not the path's own. With 3 CH₃, a form with a ligand on a neighbouring atom may lie lower. Its own record lists a doubt. ", "r²SCAN+rVV10": 1.12, "rev-vdW-DF2": 1.13, "RPBE": 1.45, "HSE06-D3(BJ)": 1.11, "ωB97M-V": 1.13}], "agreement": {"margin": 0.03, "all methods but RPBE": {"on_each_member's_sign": {"agree": 3, "disagree": 0}, "on_each_pair's_order": {"agree": 3, "disagree": 0}}, "all methods": {"on_each_member's_sign": {"agree": 3, "disagree": 0}, "on_each_pair's_order": {"agree": 3, "disagree": 0}}, "HSE06-D3(BJ) against r²SCAN+rVV10": {"on_each_member's_sign": {"agree": 3, "disagree": 0}, "on_each_pair's_order": {"agree": 3, "disagree": 0}, "mean_difference": -0.0133, "mean_absolute_difference_as_percent_of_the_mean_size": 1.9, "mean_absolute_difference_in_changes_between_members_as_percent_of_their_mean_size": 3.8}, "rev-vdW-DF2 against r²SCAN+rVV10": {"on_each_member's_sign": {"agree": 3, "disagree": 0}, "on_each_pair's_order": {"agree": 3, "disagree": 0}, "mean_difference": 0.0133, "mean_absolute_difference_as_percent_of_the_mean_size": 1.9, "mean_absolute_difference_in_changes_between_members_as_percent_of_their_mean_size": 3.8}, "ωB97M-V against r²SCAN+rVV10": {"on_each_member's_sign": {"agree": 3, "disagree": 0}, "on_each_pair's_order": {"agree": 3, "disagree": 0}, "mean_difference": -0.02, "mean_absolute_difference_as_percent_of_the_mean_size": 3.9, "mean_absolute_difference_in_changes_between_members_as_percent_of_their_mean_size": 6.4}, "RPBE against r²SCAN+rVV10": {"on_each_member's_sign": {"agree": 3, "disagree": 0}, "on_each_pair's_order": {"agree": 3, "disagree": 0}, "mean_difference": 0.223, "mean_absolute_difference_as_percent_of_the_mean_size": 32.4, "mean_absolute_difference_in_changes_between_members_as_percent_of_their_mean_size": 23.1}}}]}